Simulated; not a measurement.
{"formula": "Sr3YMg4", "space_group": "P4/mmm", "property": "surface energy and work function", "of": {"face": "(1 0 0)", "termination": "half a plane of Mg, with Sr3Y at 2.03 Å beneath it as cut"}, "method": {"name": "r²SCAN on a slab", "program": "dft", "known_error": "In our r²SCAN tests on four faces of Fe and Ni, work functions were 0.25 to 1.0 eV too low, and Fe's mean surface energy matched measurement; other magnets' are untested."}, "notes": ["The slab was started in the crystal's magnetic order, and no other was tried at the face.", "The surface stress is rough: in our test on one face of a metal, it went from 0.8 to 1.9 N/m with the mesh and the thickness.", "The cut leaves half of one plane on each side, and a face that ends in a whole plane can have very different values.", "The cut breaks 17.7 Sr–Mg (3.59 to 3.64 Å), 5.9 Y–Mg (3.34 Å), 4.4 Sr–Sr (4.05 Å) and 1.5 Mg–Mg (3.41 Å) bonds per nm², for the two new faces together.", "The slab is bare and stoichiometric. A learned potential (PET-OMat) chose its cut and starting positions, from which r²SCAN relaxed it. A reconstruction may have been missed, and no other thickness was tried."], "caution": "The crystal's structure or ground state is in some doubt; see the notes after the results.", "structure": {"cell": {"a": 4.054, "c": 16.708}, "sites": [["Sr", "1a", 0, 0, 0], ["Sr", "2g", 0, 0, 0.2632], ["Y", "1b", 0, 0, 0.5], ["Mg", "2h", 0.5, 0.5, 0.1298], ["Mg", "2h", 0.5, 0.5, 0.3978]], "relaxed_in": "r²SCAN", "starting_structure": "a calculated one from the Alexandria database", "slab": {"atoms": 24, "thickness_A": 12.2, "surface_cell": {"a": 4.05, "b": 16.71, "gamma": 90.0}}}, "values": {"surface_energy_J_per_m2": 0.72, "work_function_eV": 3.11, "tensile_surface_stress_averaged_over_directions_N_per_m": 0.6, "outer_atoms_move_out_from_slab_middle_A": {"Mg": {"least": -0.28, "greatest": 0.16}}}, "ground_state": {"method": "r²SCAN", "program": "dft", "energy_above_hull_meV_per_atom": 41, "magnetic_order": "ferromagnetic", "kind_of_order_is_decided_in_this_method": false}, "notes_on_the_results": {"notes": ["Relaxing forms new Mg–Mg bonds of 3.36 Å in place of severed ones.", "Another cut of this face gives 0.69 J/m², as the mean of its two sides.", "Another cut of this face gives 0.71 J/m², as the mean of its two sides.", "The remaining notes are on the crystal's structure and ground state.", "The magnetic order is undecided, since a rougher run with opposed spins, which are slight within the atomic spheres, ended near or below parallel spins and wasn't followed up. DFT often gives a metal weak moments that the real one lacks, so this one's may not be real."]}, "run_times": {"this_property": ["The learned potential PET-OMat, first guess at the structure, which DFT may not use (8 atoms): 11 s on 4 vCPUs (AMD EPYC).", "The learned potential PET-OMat, screening and relaxations of candidate slabs, 3 runs (at most 96 atoms): from 40 s (1 face) to 3.8 min (15 faces) on 16 vCPUs (AMD EPYC), summing to 5.5 min.", "r²SCAN relaxation in a fixed cell, 9 runs (spin-polarised, cell with vacuum): from 17 s (8 atoms, 81 k-points, 3 steps) to 7.2 min (48 atoms, 18 k-points, 5 steps) on 16 vCPUs, summing to 27 min.", "r²SCAN single point, 2 runs (8 atoms, 196 k-points, spin-polarised, cell with vacuum): 2.8 min each on 4 vCPUs (Intel Xeon).", "r²SCAN single point, 10 runs (spin-polarised): from 16 s (8 atoms, 784 k-points) to 8.6 min (24 atoms, 56 k-points, cell with vacuum) on 16 vCPUs, summing to 38 min.", "Together these used 19 vCPU-hours.", "These runs were for 8 cuts of its faces together."]}}